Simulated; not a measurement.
{"formula": "Pd2ScO4", "space_group": "I4_1/a", "property": "electric field gradients and quadrupole couplings", "method": {"name": "r²SCAN", "program": "dft", "known_error": "In our tests on 74 crystals, 83 quadrupole couplings of various elements lay typically 10% from the measured ones, and within 25% four times in five, though small ones can be far off."}, "notes": ["The gradients are for atoms at rest. Vzz is the tensor's principal value of largest size. A coupling is the size of eQVzz/h, for the isotope's tabulated quadrupole moment Q (Stone, IAEA, INDC(NDS)-0833, 2021)."], "caution": "Some of these results are doubtful; see the notes after them.", "structure": {"origin_choice": 2, "cell": {"a": 5.573, "c": 9.781}, "sites": [["Pd", "8c", 0, 0, 0], ["Sc", "4b", 0, 0.25, 0.625], ["O", "16f", 0.1678, 0.0732, 0.8225]], "relaxed_in": "r²SCAN", "starting_structure": "a guess, made by putting other elements into another crystal's structure, and relaxing or resizing it with learned potentials"}, "values": {"sites": {"Pd": {"Vzz_1e21_V_per_m2": null}, "Sc": {"Vzz_1e21_V_per_m2": 3.27, "asymmetry": 0.0, "Vzz_axis": "along c", "isotope": "45Sc", "quadrupole_coupling_size_MHz": 17.4, "highest_NQR_line_MHz": 3.73}, "O": {"Vzz_1e21_V_per_m2": -9.17, "asymmetry": 0.41, "isotope": "17O", "quadrupole_coupling_size_MHz": 5.67, "highest_NQR_line_MHz": 1.65}}}, "ground_state": {"method": "r²SCAN", "program": "dft", "energy_above_hull_meV_per_atom": 33, "magnetic_order": "none"}, "notes_on_the_results": {"notes": ["In 10²¹ V/m², Vzz comes out as +6.68 (asymmetry 0.77) at Pd. That isn't given as a value, since it's what is left of large parts that cancel, on which our codes have disagreed.", "At O, a coarser mesh of k-points may change the gradient by up to a quarter, or by 0.04 × 10²¹ V/m² where it is small."]}, "run_times": {"this_property": ["r²SCAN single point with electric field gradients, 2 runs (14 atoms): 6 s (600 k-points) and 17 s (12×12×12 k-mesh) on 16 vCPUs (AMD EPYC)."]}}